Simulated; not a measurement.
{"material": "Hf0.5Zr0.5O2 with Al on 6.25% of the cation sites, Ce on 3.12% of the cation sites and compensating vacancies on 1.56% of the O sites, stress-free", "wanted": "its permittivity, stiffness and piezoelectric constants", "series": ["Hf0.5Zr0.5O2 with 2 Al on cation sites, 1 X on cation sites and 1 anion vacancy, in a cell of 32 formula units, stress-free: the element X changes", "Fluorite oxides with 2 Al on cation sites, 1 Ce on cation sites and 1 anion vacancy, in a cell of 32 formula units, stress-free: the host changes", "Hf0.5Zr0.5O2 with 2 X on cation sites, 1 Ce on cation sites and 1 anion vacancy, in a cell of 32 formula units, stress-free: the element X changes", "Hf0.5Zr0.5O2 with 2n Al on cation sites, n Ce on cation sites and n anion vacancies, in a cell of 32 formula units, stress-free: the number n changes"], "method": "Plane-wave PAW DFT in our DFT code, at 0 K, in a neutral periodic cell of 32 formula units, Zr15Hf14Al2CeO63, with a smooth cutoff centred at 570 eV (510 in HSE06). Structures were searched with the learned potential PET-MAD, and relaxed on the forces of r²SCAN+rVV10. The cations are in one fixed quasi-random arrangement. Vacancies and guest anions are on the lowest sites that a search of each stress-free phase found. The search for the tetragonal phase leans against forms in which Hf and Zr lose their eighth bond, so such a form can lie lower. The cell's edges are relaxed and its angles held, but for the monoclinic one. Values in r²SCAN, PBEsol, LDA and HSE06 are each relaxed again in that functional, on its own lattice. Gaps are between the last filled and the first empty level on four k-points that include Γ, after a search for lower electronic states. Optical permittivities and Born charges are by perturbation theory, on k-points that our DFT code refines. The ions' harmonic response, the stiffness and the Berry phases are by finite differences on the k-point (¼, ¼, ¼), and in HSE06 on those four points.", "definitions": "Permittivities are relative and at fixed strain, stiffnesses are at fixed field, and piezoelectric constants are the proper ones. All are those of one domain, with no part from moving walls, hopping defects or a change of phase. Axes 1, 2 and 3 are x, y and z, which lie along or near each cell's a, b and c. In the polar phase a is the long axis, and c points along the polarisation as counted from the fluorite structure. The tetragonal phase has a cell like the fluorite's, and its fourfold axis is that of its largest shift, which is usually a. d33f is along c, with the plane across it clamped. A mean is a third of the trace. The effective polar frequency is that at which one vibration with all the Born charges' strength would give the ions' part of the permittivity. The shifts are means along axis 3, for a field or a strain along it, and linearity is tested only there. Coordinations are Hoppe's effective ones.", "known_errors": ["Mean errors of r²SCAN+rVV10 against measurements at room temperature, with marks that were set beforehand: monoclinic and polar fluorites' static permittivity, 17% on 4 values (mark 25%); bulk yttria-stabilised zirconia's static permittivity, 21% on 4 values (mark 20%) and 44% on 1 change with doping, which misses; doped tetragonal and cubic films' static permittivity, 41% on 6 values (mark 25%), which misses; yttria-stabilised zirconia's optical permittivity, 9% on 1 value (mark 10%).", "For HfO2 and its alloys alone, the sizes were off by these amounts: static permittivity −31 to +145% (8 values).", "For ZrO2 and its alloys alone, the sizes were off by these amounts: static permittivity −11 to +27% (6 values); optical permittivity +9% (1 value).", "Laboratories differ by up to about half on these permittivities. Stiffnesses, piezoelectric constants, strained films and uncompensated vacancies weren't checked against measurements.", "Against denser k-meshes, in one or two doped cells, the semilocal permittivities, stiffnesses and e33 moved by 0.2% at most, and the shears' e by under 2%, but the one k-point splits tetragonal HfO2's two equal principal values by up to 6%.", "In 16 polar cells VASP, along our DFT code's patterns of shifts, differed on average by 2.9% in the ions' part of ε33, 3.7% in e33 and 0.6% in C33.", "In 3 doped hafnias, the standard deviation between two or three quasi-random arrangements was 0 to 2% in the monoclinic phase's mean static permittivity, 1 to 5% in the polar one's, 18 to 39% in the tetragonal one's and 7 to 43% in e33.", "In 5 doped zirconias, the standard deviation between two or three quasi-random arrangements was 0 to 1% in the monoclinic phase's mean static permittivity, 1 to 10% in the polar one's, 2 to 7% in the tetragonal one's and 3 to 32% in e33."], "doubts": ["Some of these results are doubtful; see the notes after them."], "phases": {"polar orthorhombic (Pca2₁)": {"mean_static_permittivity": {"r²SCAN+rVV10": 24.3, "r²SCAN": 24.9, "PBEsol": 26.0, "LDA": 25.6, "HSE06": 24.3}, "static_permittivity_11_22_33": {"r²SCAN+rVV10": [20.3, 25.7, 26.8], "r²SCAN": [20.8, 26.7, 27.4], "PBEsol": [21.7, 27.9, 28.5], "LDA": [20.9, 27.1, 28.7], "HSE06": [20.2, 25.8, 27.0]}, "mean_optical_permittivity": {"r²SCAN+rVV10": 4.89, "r²SCAN": 4.87, "PBEsol": 5.34, "LDA": 5.34, "HSE06": 4.51}, "e33_C_per_m2": {"r²SCAN+rVV10": -1.74, "r²SCAN": -1.55, "PBEsol": -1.73, "LDA": -2.13, "HSE06": -1.48}, "e31_C_per_m2": {"r²SCAN+rVV10": -1.51, "r²SCAN": -1.7, "PBEsol": -1.34, "LDA": -0.95, "HSE06": -1.69}, "e32_C_per_m2": {"r²SCAN+rVV10": -1.63, "r²SCAN": -1.54, "PBEsol": -1.61, "LDA": -1.81, "HSE06": -1.49}, "e15_C_per_m2": {"r²SCAN+rVV10": -0.22, "r²SCAN": -0.26, "PBEsol": -0.16, "LDA": -0.02, "HSE06": -0.23}, "e24_C_per_m2": {"r²SCAN+rVV10": 0.7, "r²SCAN": 0.72, "PBEsol": 0.82, "LDA": 0.97, "HSE06": 0.7}, "d33_pm_per_V": {"r²SCAN+rVV10": -3.3, "r²SCAN": -2.5, "PBEsol": -3.5, "LDA": -5.2, "HSE06": -2.3}, "d31_pm_per_V": {"r²SCAN+rVV10": -2.4, "r²SCAN": -3.7, "PBEsol": -1.8, "LDA": 0.8, "HSE06": -3.9}, "d32_pm_per_V": {"r²SCAN+rVV10": -2.4, "r²SCAN": -2.1, "PBEsol": -2.8, "LDA": -3.8, "HSE06": -1.9}, "d15_pm_per_V": {"r²SCAN+rVV10": -3.1, "r²SCAN": -3.9, "PBEsol": -2.3, "LDA": 0.3, "HSE06": -3.7}, "d24_pm_per_V": {"r²SCAN+rVV10": 8.4, "r²SCAN": 8.9, "PBEsol": 11.1, "LDA": 13.8, "HSE06": 8.6}, "d33f_pm_per_V": {"r²SCAN+rVV10": -4.72, "r²SCAN": -4.14, "PBEsol": -4.95, "LDA": -6.16, "HSE06": -3.83}, "C11_C22_C33_GPa": {"r²SCAN+rVV10": [346, 383, 369], "r²SCAN": [325, 383, 372], "PBEsol": [332, 367, 355], "LDA": [365, 383, 365], "HSE06": [318, 393, 383]}, "C23_C13_C12_GPa": {"r²SCAN+rVV10": [129, 108, 140], "r²SCAN": [129, 100, 131], "PBEsol": [125, 108, 137], "LDA": [130, 126, 155], "HSE06": [130, 96, 129]}, "C44_C55_C66_GPa": {"r²SCAN+rVV10": [83, 72, 112], "r²SCAN": [81, 65, 107], "PBEsol": [76, 63, 106], "LDA": [77, 66, 114], "HSE06": [83, 60, 105]}, "Hill_bulk_and_shear_moduli_GPa": {"r²SCAN+rVV10": [204, 99], "r²SCAN": [198, 96], "PBEsol": [198, 91], "LDA": [213, 95], "HSE06": [198, 95]}, "gap_eV": {"r²SCAN+rVV10": 1.98, "r²SCAN": 1.96, "PBEsol": 1.75, "LDA": 1.77, "HSE06": 3.68}, "lattice_constants_A": {"r²SCAN+rVV10": [5.248, 5.033, 5.05], "r²SCAN": [5.266, 5.044, 5.065], "PBEsol": [5.24, 5.029, 5.044], "LDA": [5.191, 4.991, 5.003], "HSE06": [5.257, 5.038, 5.059]}, "what_explains_them_in_r²SCAN+rVV10": {"volume_per_cation_site_A3": 33.34, "density_g_per_cm3": 7.889, "by_element": {"Al": {"coordination": 5.7, "bond_A": 1.957, "bader_charge_e": 2.6, "mean_born_charge_e": 3.43, "shift_against_O_pm_per_MV_per_cm": 0.41, "shift_against_O_pm_per_percent_of_strain": -0.62}, "Hf": {"coordination": 6.5, "bond_A": 2.12, "bader_charge_e": 2.72, "mean_born_charge_e": 5.2, "shift_against_O_pm_per_MV_per_cm": 0.91, "shift_against_O_pm_per_percent_of_strain": -1.15}, "Zr": {"coordination": 6.6, "bond_A": 2.14, "bader_charge_e": 2.69, "mean_born_charge_e": 5.31, "shift_against_O_pm_per_MV_per_cm": 0.93, "shift_against_O_pm_per_percent_of_strain": -1.36}, "Ce": {"coordination": 5.8, "bond_A": 2.24, "bader_charge_e": 2.37, "mean_born_charge_e": 5.38, "shift_against_O_pm_per_MV_per_cm": 1.59, "shift_against_O_pm_per_percent_of_strain": -0.71}, "O": {"coordination": 3.3, "bond_A": 2.119, "bader_charge_e": -1.36, "mean_born_charge_e": -2.62}}, "largest_shear_stress_that_the_held_shape_leaves_GPa": 1.4, "anions'_mean_polar_shift_A": 0.252, "vacancies'_and_guest_anions'_sites": [{"what": "anion vacancy", "bonded_sites": ["Al", "Ce", "Hf", "Hf"], "nearest_dopant_A": 2.1}], "effective_polar_frequency_per_cm": 297, "ions'_part_of_the_permittivity_33": {"linear": 22.0, "between fields of ±1 MV/cm": 22.0}, "with_the_ions_clamped": {"e33_C_per_m2": 0.59, "C33_GPa": 431}, "ions'_part_of_e33_C_per_m2": {"linear": -2.33, "between strains of ±0.5%": -2.33}}}, "tetragonal (P4₂/nmc)": {"mean_static_permittivity": {"r²SCAN+rVV10": 34.1, "r²SCAN": 36.6, "PBEsol": 35.8, "LDA": 33.1, "HSE06": 35.4}, "static_permittivity's_principal_values": {"r²SCAN+rVV10": [20.0, 40.1, 42.1], "r²SCAN": [20.3, 43.5, 45.9], "PBEsol": [21.4, 41.0, 45.1], "LDA": [20.7, 37.7, 40.9], "HSE06": [20.2, 41.7, 44.5]}, "mean_optical_permittivity": {"r²SCAN+rVV10": 4.85, "r²SCAN": 4.83, "PBEsol": 5.29, "LDA": 5.3, "HSE06": 4.49}, "gap_eV": {"r²SCAN+rVV10": 2.43, "r²SCAN": 2.4, "PBEsol": 2.16, "LDA": 2.21, "HSE06": 4.14}, "lattice_constants_A": {"r²SCAN+rVV10": [5.202, 5.083, 5.067], "r²SCAN": [5.225, 5.094, 5.077], "PBEsol": [5.186, 5.077, 5.06], "LDA": [5.13, 5.039, 5.021], "HSE06": [5.214, 5.091, 5.067]}, "share_of_Hf_and_Zr_with_eight_bonds_of_those_that_vacancies_allow": {"r²SCAN+rVV10": 0.55, "r²SCAN": 0.55, "PBEsol": 0.55, "LDA": 0.63, "HSE06": 0.47}, "no_value": {"r²SCAN+rVV10": "It's unstable against some strain, so nothing that rests on its stiffness is given."}, "what_explains_them_in_r²SCAN+rVV10": {"volume_per_cation_site_A3": 33.49, "density_g_per_cm3": 7.855, "by_element": {"Al": {"coordination": 4.0, "bond_A": 1.795, "bader_charge_e": 2.58, "mean_born_charge_e": 3.11, "shift_against_O_pm_per_MV_per_cm": 1.22}, "Hf": {"coordination": 6.5, "bond_A": 2.127, "bader_charge_e": 2.73, "mean_born_charge_e": 5.25, "shift_against_O_pm_per_MV_per_cm": 1.71}, "Zr": {"coordination": 6.5, "bond_A": 2.142, "bader_charge_e": 2.69, "mean_born_charge_e": 5.33, "shift_against_O_pm_per_MV_per_cm": 1.37}, "Ce": {"coordination": 7.3, "bond_A": 2.301, "bader_charge_e": 2.42, "mean_born_charge_e": 5.33, "shift_against_O_pm_per_MV_per_cm": 1.87}, "O": {"coordination": 3.1, "bond_A": 2.109, "bader_charge_e": -1.37, "mean_born_charge_e": -2.62}}, "largest_shear_stress_that_the_held_shape_leaves_GPa": 1.2, "anions'_mean_tetragonal_shift_along_a_b_c_A": [0.29, 0.08, 0.04], "vacancies'_and_guest_anions'_sites": [{"what": "anion vacancy", "bonded_sites": ["Al", "Hf", "Zr", "Zr"], "nearest_dopant_A": 2.1}], "effective_polar_frequency_per_cm": 240, "ions'_part_of_the_permittivity_33": {"linear": 37.1, "between fields of ±1 MV/cm": 36.9}}}, "monoclinic (P2₁/c)": {"mean_static_permittivity": {"r²SCAN+rVV10": 19.1, "r²SCAN": 19.6, "PBEsol": 20.2, "LDA": 19.1, "HSE06": 18.9}, "static_permittivity's_principal_values": {"r²SCAN+rVV10": [16.3, 20.3, 20.8], "r²SCAN": [16.8, 20.7, 21.2], "PBEsol": [17.2, 21.5, 22.0], "LDA": [16.3, 20.2, 20.9], "HSE06": [16.4, 20.0, 20.3]}, "mean_optical_permittivity": {"r²SCAN+rVV10": 4.72, "r²SCAN": 4.69, "PBEsol": 5.13, "LDA": 5.14, "HSE06": 4.36}, "Hill_bulk_and_shear_moduli_GPa": {"r²SCAN+rVV10": [184, 94]}, "gap_eV": {"r²SCAN+rVV10": 2.3, "r²SCAN": 2.3, "PBEsol": 2.06, "LDA": 2.08, "HSE06": 4.1}, "lattice_constants_A": {"r²SCAN+rVV10": [5.27, 5.114, 5.178], "r²SCAN": [5.299, 5.135, 5.18], "PBEsol": [5.273, 5.114, 5.17], "LDA": [5.225, 5.072, 5.132], "HSE06": [5.299, 5.137, 5.165]}, "what_explains_them_in_r²SCAN+rVV10": {"angles_deg": [90.0, 90.0, 99.0], "volume_per_cation_site_A3": 34.46, "density_g_per_cm3": 7.635, "by_element": {"Al": {"coordination": 5.3, "bond_A": 1.934, "bader_charge_e": 2.59, "mean_born_charge_e": 3.39, "shift_against_O_pm_per_MV_per_cm": 0.78}, "Hf": {"coordination": 6.6, "bond_A": 2.124, "bader_charge_e": 2.72, "mean_born_charge_e": 5.15, "shift_against_O_pm_per_MV_per_cm": 0.52}, "Zr": {"coordination": 6.6, "bond_A": 2.135, "bader_charge_e": 2.68, "mean_born_charge_e": 5.23, "shift_against_O_pm_per_MV_per_cm": 0.58}, "Ce": {"coordination": 6.6, "bond_A": 2.25, "bader_charge_e": 2.4, "mean_born_charge_e": 5.48, "shift_against_O_pm_per_MV_per_cm": 0.66}, "O": {"coordination": 3.3, "bond_A": 2.118, "bader_charge_e": -1.36, "mean_born_charge_e": -2.58}}, "largest_shear_stress_that_the_held_shape_leaves_GPa": 0.2, "vacancies'_and_guest_anions'_sites": [{"what": "anion vacancy", "bonded_sites": ["Al", "Hf", "Zr"], "nearest_dopant_A": 2.0}], "effective_polar_frequency_per_cm": 339, "ions'_part_of_the_permittivity_33": {"linear": 15.2, "between fields of ±1 MV/cm": 15.2}}}}, "changes": {"from": "Hf0.5Zr0.5O2, stress-free", "the polar phase's mean static permittivity": {"r²SCAN+rVV10": 1.4, "r²SCAN": 1.3, "PBEsol": 1.8, "LDA": 2.9, "HSE06": 1.6, "methods_agree_on_the_sign": "yes"}, "the polar phase's e33, in C/m²": {"r²SCAN+rVV10": -0.22, "r²SCAN": -0.18, "PBEsol": -0.29, "LDA": -0.52, "HSE06": -0.13, "methods_agree_on_the_sign": "yes"}, "the polar phase's d33 with its plane clamped, in pm/V": {"r²SCAN+rVV10": -0.84, "r²SCAN": -0.66, "PBEsol": -1.13, "LDA": -2.0, "HSE06": -0.51, "methods_agree_on_the_sign": "yes"}, "the tetragonal phase's mean static permittivity": {"r²SCAN+rVV10": -26.1, "r²SCAN": -40.7, "PBEsol": -27.6, "LDA": -13.1, "HSE06": -27.5, "methods_agree_on_the_sign": "yes"}, "the monoclinic phase's mean static permittivity": {"r²SCAN+rVV10": 0.6, "r²SCAN": 0.8, "PBEsol": 0.8, "LDA": 0.6, "HSE06": 0.8, "methods_agree_on_the_sign": "yes"}}, "r²SCAN+rVV10_structure_of_the_polar_phase": {"cell_A": [[10.496, 0.0, 0.0], [0.0, 10.066, 0.0], [0.0, 0.0, 10.1]], "fractional_positions": {"Al": "0.9690 0.0046 0.9812; 0.4722 0.5048 0.4930", "Hf": "0.9841 0.9842 0.5060; 0.0213 0.7626 0.2469; 0.9924 0.4931 0.4926; 0.0151 0.2588 0.7483; 0.7314 0.7592 0.4995; 0.7487 0.2408 0.4786; 0.5120 0.7582 0.7513; 0.5173 0.7557 0.2533; 0.4822 0.4909 0.0061; 0.5075 0.2497 0.7558; 0.2696 0.9869 0.2517; 0.2367 0.7573 0.0036; 0.2344 0.7581 0.5045; 0.2296 0.2511 0.9993", "Zr": "0.0172 0.7643 0.7607; 0.9858 0.4889 0.9990; 0.0149 0.2503 0.2403; 0.7634 0.9916 0.7540; 0.7752 0.9870 0.2449; 0.7391 0.7615 0.0047; 0.7691 0.4967 0.2546; 0.7335 0.2583 0.0030; 0.4879 0.9933 0.0068; 0.4864 0.9957 0.5053; 0.5137 0.2688 0.2630; 0.2606 0.9899 0.7609; 0.2746 0.4948 0.7461; 0.2655 0.4912 0.2543; 0.2324 0.2515 0.4931", "Ce": "0.7573 0.5001 0.7376", "O": "0.8663 0.8648 0.8803; 0.8811 0.8478 0.6279; 0.8701 0.8516 0.3751; 0.8993 0.8678 0.1221; 0.9300 0.5957 0.8225; 0.8245 0.5893 0.5494; 0.9422 0.5886 0.3135; 0.8182 0.5923 0.0727; 0.8673 0.3522 0.8720; 0.8829 0.3511 0.6149; 0.8701 0.3568 0.3678; 0.8827 0.3555 0.1218; 0.9333 0.0911 0.8183; 0.8158 0.0797 0.5709; 0.9280 0.0954 0.3344; 0.8204 0.0893 0.0630; 0.6127 0.8959 0.8760; 0.6298 0.8892 0.6263; 0.6183 0.8962 0.3775; 0.6398 0.8925 0.1277; 0.6831 0.6714 0.8250; 0.5767 0.6351 0.5820; 0.6874 0.6654 0.3200; 0.5687 0.6577 0.0747; 0.6072 0.3906 0.8726; 0.6169 0.3962 0.4136; 0.6324 0.3978 0.1351; 0.6797 0.1611 0.8213; 0.5797 0.1707 0.5758; 0.6858 0.1620 0.3093; 0.5660 0.1629 0.0752; 0.3648 0.8550 0.8788; 0.3827 0.8586 0.6280; 0.3694 0.8571 0.3801; 0.3936 0.8567 0.1292; 0.4331 0.5954 0.8334; 0.3255 0.5946 0.5681; 0.4402 0.5886 0.3283; 0.3195 0.5907 0.0782; 0.3614 0.3529 0.8764; 0.4300 0.3875 0.6326; 0.3666 0.3635 0.3862; 0.3838 0.3539 0.1303; 0.4282 0.0885 0.8285; 0.3272 0.1028 0.5855; 0.4341 0.0969 0.3296; 0.3166 0.0886 0.0744; 0.1084 0.9025 0.8928; 0.1327 0.8946 0.6320; 0.1178 0.8962 0.3813; 0.1538 0.8753 0.1403; 0.1858 0.6636 0.8204; 0.0711 0.6568 0.5752; 0.1857 0.6581 0.3287; 0.0698 0.6551 0.0704; 0.1145 0.3958 0.8700; 0.1438 0.3895 0.6198; 0.1154 0.3889 0.3687; 0.1351 0.3862 0.1214; 0.1813 0.1623 0.8193; 0.0665 0.1548 0.5705; 0.1831 0.1556 0.3186; 0.0628 0.1423 0.0646"}}, "notes_on_the_results": {"doubts": ["In every method the tetragonal cell has distorted with the cell's own period, and only 47 to 63% of the Hf and Zr that could have eight bonds keep them. That can halve its permittivity.", "In r²SCAN+rVV10 the tetragonal cell would deform if it were wholly free, so its permittivity is only that of a held cell. The other methods weren't tested for that."]}, "run_times": ["one phase's search with PET-MAD, and its r²SCAN+rVV10 relaxations in our DFT code, 6 runs (95 atoms): 560 to 2,957 s each on 8 vCPUs (AMD EPYC, Intel Xeon).", "r²SCAN+rVV10 relaxations and responses to fields and strains, for 3 phases, in our DFT code (95 atoms): 3,834 s on 16 vCPUs (AMD EPYC).", "the phases relaxed again in r²SCAN, in our DFT code, with steps from PET-MAD (95 atoms): 133 s on 8 vCPUs (AMD EPYC).", "r²SCAN relaxations and responses to fields and strains, for 3 phases, in our DFT code (95 atoms): 2,101 s on 16 vCPUs (AMD EPYC).", "the phases relaxed again in PBEsol, in our DFT code, with steps from PET-MAD (95 atoms): 237 s on 8 vCPUs (AMD EPYC).", "PBEsol relaxations and responses to fields and strains, for 3 phases, in our DFT code (95 atoms): 1,196 s on 16 vCPUs (AMD EPYC).", "the phases relaxed again in LDA, in our DFT code, with steps from PET-MAD (95 atoms): 107 s on 8 vCPUs (AMD EPYC).", "LDA relaxations and responses to fields and strains, for 3 phases, in our DFT code (95 atoms): 1,733 s on 16 vCPUs (AMD EPYC).", "HSE06 relaxations and responses to fields and strains, for 3 phases, in our DFT code (95 atoms): 468 s on one H200."]}